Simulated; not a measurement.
{"material": "amorphous Al₀.₇Sr₀.₃O₁.₃₅ on 4H-SiC", "family": "amorphous insulators on GaN and silicon carbide", "design": {"channel": "4H-SiC", "host": "Al", "guest": "Sr", "share": 0.3, "nitrogen": 0}, "what": "band alignment of amorphous Al₀.₇Sr₀.₃O₁.₃₅ on 4H-SiC(0001)", "method": "The line-up is the mean of 10 stacks in r²SCAN, and the insulator's edges are the median of 6 vibrating cells in dielectric-dependent PBE0. All were quenched with the learned potential PET-MAD. The channel's edges are HSE06's, with spin–orbit coupling. The code is our DFT code, but for the channel's lattice and spin–orbit shift and the permittivity, which are VASP's. The interfaces are abrupt, with no interlayer. A stack has a gap if r²SCAN gives it over 0.3 eV at its one k-point. The others are averaged in, and the barriers are unsound if they are the majority. VASP is version 6.6.1, in our patched build r9 for the channel, and our patched build r10 for the permittivity. Stacks and cells of the glass are tested by their structures, with limits of our own, and those that fail are left out of the means. A stack fails if no chain of bonds leads through its insulator, if it holds a molecule of N₂, or if it partly crystallised. A cell of the glass fails for either of the last two reasons, and also counts as partly crystallised if neighbouring cations' bond-order vectors q₆ overlap by over 0.5 on average. One with a bond between two anions is also run in r²SCAN on 2×2×2 k-points, and fails unless it has a gap of at least 0.5 eV there. Any that fail several tests are counted under only one. The method's own check against measurements was made without these tests. PET-MAD gives forces in two ways, as the gradient of its energy and by a quicker direct prediction, which needn't agree with it. The glass alone was quenched with the gradient. The stacks, and the glasses in the method's own check against measurements, were quenched with the direct forces. On average, the middles of the stacks' films are 86% as dense as the glass. The optical permittivity is from r²SCAN in VASP.", "check_against_measurements": {"summary": "Barriers for holes were compared with 18 photoemission values from three groups, mostly of simple oxides on GaN. A change of insulator within one group's values was 0.63 eV off, against 1.03 eV for predicting no change, but among the metal oxides alone it was hardly better than predicting no change. Barriers for electrons failed the same check (1.6 eV off, no better than no change), and oxynitrides, the interface's own dipole and the other properties are unchecked.", "properties": {"barrier for holes": {"bar": "missed, with an error in a change of 0.63 eV, where 0.5 was allowed and predicting no change gives 1.03", "least_change_taken_as_resolved": "0.65 eV"}}, "failed": {"barrier for electrons": "an error in a change of 1.63 eV, against a bar of 0.50 and 1.60 for predicting no change"}}, "known_limit": "Against 12 measured cases on GaN and SiC, ten of this method's conduction edges were within about 0.8 eV, as often high as low. MgO's was about 3 eV too low, and that of an oxide of Al and Ti 1.5 eV too high. So a change in the barrier for electrons between insulators was no better than predicting none.", "caveats": ["By our own rule, a cell is partly crystallised if its cations' strongest Bragg peak is over half a perfect crystal's. Glassy ones have 0.15 to 0.4 of it, and some lie between.", "The hybrid's gaps of these glasses can miss those of real films by about 2 eV either way. Silica's is 9.9 eV against a measured 8.9 (Afanas'ev and Stesmans, 2000), and MgO's barriers on GaN are 2.3 eV for holes and 0.1 for electrons, against a measured 1.2 and 2.8 (Supardan and colleagues, 2019)."], "against_photoemission": "This very pair wasn't compared. In the check's Al₂O₃ on 4H-SiC, the insulator's conduction edge over the channel's valence edge is 0.82 eV below one group's measured value, and the barrier for holes is 0.71 eV above one group's measured value. This design may miss by another amount.", "percent_of_stacks_with_a_gap": 100.0, "channel_gap_ev": 3.137, "values": {"electron_barrier_ev": 0.859, "hole_barrier_ev": 2.561, "insulator_gap_ev": 6.558, "density_g_cm3": 3.333, "optical_permittivity": 2.696}, "standard_errors_of_sampling": {"electron_barrier_ev": 0.177, "hole_barrier_ev": 0.184, "insulator_gap_ev": 0.088, "density_g_cm3": 0.021, "optical_permittivity": 0.014}, "tests_of_the_structures": {"stacks": {"calculated": 10, "passed": 10}, "cells_of_the_glass": {"calculated": 6, "passed": 6}}, "definitions": "The barrier for holes is the channel's valence edge less the insulator's, and that for electrons is the insulator's conduction edge less the channel's. By our own rule, the glass's valence edge passes over one filled level for every 20 anions, which in oxides usually puts it 0.2 to 0.7 eV under the highest, and with nitrogen can put it further. Its conduction edge passes over up to as many empty levels that are spread over fewer than ten atoms.", "run_times": ["r²SCAN and HSE06 on the channel's crystal in our DFT code (8 atoms): 8 s on 16 vCPUs (Intel Xeon).", "melt and quench of the insulator on the channel with PET-MAD, 10 runs (288 atoms): 1,109 to 3,029 s each on 16 vCPUs (AMD EPYC, Intel Xeon).", "r²SCAN relaxation of the stack in our DFT code, 10 runs (384 atoms): 246 to 637 s each on 16 vCPUs (Intel Xeon).", "melt, quench and vibrations of the glass with PET-MAD, on its energy's gradient, 6 runs (115 atoms): 2,041 to 3,637 s each on 4 vCPUs (Intel Xeon).", "r²SCAN relaxation of the glass in our DFT code, 6 runs (115 atoms): 124 to 394 s each on 16 vCPUs (AMD EPYC, Intel Xeon).", "levels of the glass in our DFT code, once with HSE06 and twice with dielectric-dependent PBE0, 6 runs (115 atoms): 191 to 567 s each on 16 vCPUs (AMD EPYC, Intel Xeon)."]}